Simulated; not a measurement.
{"material": "ScPd₃ on GaP(001)", "family": "metallic compounds on III–V and II–VI semiconductors", "design": {"semiconductor": "GaP", "face": "(001)", "contact": "ScPd3"}, "name": "ScPd₃ on GaP(001)", "semiconductor": "GaP", "semiconductor_face": "(001)", "contact": "ScPd3", "contact_structure": "relaxed from COD 1523568", "contact_space_group": "Pm-3m", "spin": "none, so any magnetic order is left out", "terminating_element": null, "segregated_element": null, "method": "Periodic cells of alternating semiconductor and contact, each with two interfaces and its own orientation of the contact, which takes the strain. The learned potential PET-MAD chose each cell's endings and arrangement. Our DFT code then relaxed all but the semiconductor's middle in r²SCAN (PAW, 480 eV). A barrier joins r²SCAN's Fermi level to the bulk's HSE06 band edges through the electrostatic potential in that middle, with spin–orbit coupling in the valence edge. It and the interface energy are means of the cell's two interfaces. The interface energy is against the bulk semiconductor and the strained contact, whose strain energy is the learned potential's, at the chemical potentials given, which are in the middle of any range that is left free, and against the pure element for any added atoms. That with no reservoir has each cell at the potentials that favour it least, of those that the two crystals allow. A relaxation has settled once its forces are under 0.12 eV/Å and the next step promises under 0.03 eV, or once they are under 0.35 eV/Å and two steps have gained under 0.03 eV.", "check_against_measurements": {"summary": "This method failed its comparison with measurements on such contacts. Against 47 published barriers of cleanly laid contacts on III–V crystals, nearly all pure metals and two on an antimony-covered face, it was 0.30 eV off (root mean square), and 0.19 eV too low on average. The difference between two contacts on one crystal was 0.22 eV off, which is worse than the 0.17 eV of predicting none, though the difference between two semiconductors under one metal did beat that. These compounds, the ordered alloys and interface energies are unchecked. So these values are this method's, and aren't known to be a real contact's.", "properties": {}}, "notes": ["every interface is clean and at 0 K; the search lets the outer 3 to 4 Å of each crystal mix, which for a reactive metal can take up most or all of the contact, as that may be only 11 Å thick", "the search is short and can miss the lowest arrangement, and the barriers have no image lowering or band bending", "the k-mesh is shifted to leave out the zone's centre, so states at a band's very edge aren't sampled; a negative barrier means that the Fermi level lies in the band, and its size is rough", "VASP supplied the band edges' small steps from the k-mesh to the true extrema, and the spin–orbit shift"], "caution": "Some of these results are doubtful; see the notes after them.", "electron_barrier_eV": 0.99, "hole_barrier_eV": 1.24, "hse06_band_gap_eV": 2.23, "interface_energy_J_per_m2": 0.48, "interface_energy_with_no_reservoir_J_per_m2": 1.55, "values_are": "means over the cells", "cells_without_a_result": 0, "barrier_standard_error_eV": 0.2, "barrier_standard_error_is": "from these cells' scatter", "chemical_potentials_against_the_elements_eV": {"Ga": -0.53, "P": -0.53, "Sc": -1.77, "Pd": -0.59}, "cells": [{"contact_face": "(100)", "contact_strains_percent": [-3.0, -3.0], "area_angstrom2": 59.4, "formula": "Ga32P36Pd40Sc16", "electron_barrier_eV": 0.92, "hole_barrier_eV": 1.31, "interface_energy_J_per_m2": 0.19, "k_mesh": [4, 4, 1], "largest_force_eV_per_angstrom": 0.042, "relaxation_settled": true, "thickest_mixed_layer_angstrom": 0.0, "contact_atoms": 56, "contact_atoms_over_3.6_angstrom_from_the_semiconductors": 40, "structure_from_the_learned_potential": {"lattice_angstrom": [[7.707, 0.0, 0.0], [0.0, 7.707, 0.0], [1.922, -1.924, 37.615]], "species": ["Pd", "Pd", "Pd", "Pd", "Pd", "Pd", "Pd", "Pd", "Sc", "Sc", "Sc", "Sc", "Pd", "Pd", "Pd", "Pd", "P", "P", "P", "P", "Ga", "Ga", "Ga", "Ga", "P", "P", "P", "P", "Ga", "Ga", "Ga", "Ga", "P", "P", "P", "P", "Ga", "Ga", "Ga", "Ga", "P", "P", "P", "P", "Ga", "Ga", "Ga", "Ga", "P", "P", "P", "P", "Ga", "Ga", "Ga", "Ga", "P", "P", "P", "P", "Ga", "Ga", "Ga", "Ga", "P", "P", "P", "P", "Ga", "Ga", "Ga", "Ga", "P", "P", "P", "P", "Ga", "Ga", "Ga", "Ga", "P", "P", "P", "P", "Pd", "Pd", "Pd", "Pd", "Sc", "Sc", "Sc", "Sc", "Pd", "Pd", "Pd", "Pd", "Pd", "Pd", "Pd", "Pd", "Sc", "Sc", "Sc", "Sc", "Pd", "Pd", "Pd", "Pd", "Pd", "Pd", "Pd", "Pd", "Pd", "Pd", "Pd", "Pd", "Sc", "Sc", "Sc", "Sc", "Pd", "Pd", "Pd", "Pd"], "cartesian_positions_angstrom": [[5.786, 7.702, -14.008], [1.933, 3.848, -14.008], [1.933, 7.701, -14.008], [5.786, 3.848, -14.008], [3.859, 1.921, -14.003], [0.005, 1.921, -14.003], [3.859, 5.775, -14.003], [0.005, 5.775, -14.003], [1.93, 1.92, -12.133], [5.784, 5.774, -12.133], [5.784, 1.92, -12.133], [1.93, 5.773, -12.133], [3.858, 7.702, -11.838], [3.859, 3.849, -11.838], [0.004, 3.849, -11.838], [0.005, 7.702, -11.838], [3.855, 5.778, -10.268], [0.002, 1.925, -10.268], [0.001, 5.778, -10.268], [3.855, 1.925, -10.268], [1.928, 5.78, -8.837], [1.928, 1.925, -8.837], [5.782, 1.925, -8.837], [5.782, 5.78, -8.837], [5.783, 3.852, -7.495], [1.926, 3.851, -7.494], [1.927, 7.705, -7.493], [5.782, -0.002, -7.494], [3.855, 3.855, -6.119], [3.855, 0.001, -6.119], [0.001, 3.855, -6.118], [0.001, 0.001, -6.118], [3.854, 5.781, -4.769], [3.854, 1.927, -4.769], [0.0, 5.781, -4.769], [0.0, 1.927, -4.769], [5.781, 1.927, -3.406], [5.781, 5.781, -3.406], [1.927, 1.927, -3.406], [1.927, 5.781, -3.406], [5.781, 3.854, -2.044], [5.781, 0.0, -2.044], [1.927, 3.854, -2.044], [1.927, 0.0, -2.044], [0.0, 0.0, -0.681], [0.0, 3.854, -0.681], [3.854, 0.0, -0.681], [3.854, 3.854, -0.681], [0.0, 1.927, 0.681], [0.0, 5.781, 0.681], [3.854, 1.927, 0.681], [3.854, 5.781, 0.681], [1.927, 5.781, 2.044], [1.927, 1.927, 2.044], [5.781, 5.781, 2.044], [5.781, 1.927, 2.044], [1.927, 0.0, 3.406], [1.927, 3.854, 3.406], [5.781, 0.0, 3.406], [5.781, 3.854, 3.406], [3.854, 3.854, 4.769], [3.854, 0.0, 4.769], [7.708, 3.854, 4.769], [7.708, 0.0, 4.769], [3.853, 5.779, 6.136], [3.852, 1.927, 6.136], [7.705, 5.779, 6.137], [7.706, 1.927, 6.136], [1.926, 1.926, 7.486], [1.926, 5.782, 7.487], [5.78, 5.782, 7.488], [5.78, 1.927, 7.486], [1.926, 3.853, 8.855], [5.78, 3.852, 8.856], [1.926, 7.707, 8.857], [5.78, 7.708, 8.858], [-0.0, 7.707, 10.2], [-0.0, 3.853, 10.199], [3.853, 3.853, 10.199], [3.853, 7.707, 10.199], [3.853, 5.778, 11.633], [-0.001, 1.924, 11.632], [-0.001, 5.778, 11.633], [3.853, 1.924, 11.632], [5.778, 5.777, 13.2], [1.924, 5.778, 13.2], [5.778, 1.925, 13.2], [1.924, 1.924, 13.2], [7.704, 7.704, 13.495], [-0.003, 3.85, 13.495], [3.851, 7.704, 13.495], [3.85, 3.85, 13.495], [3.852, 5.778, 15.369], [-0.002, 5.778, 15.369], [3.852, 1.925, 15.369], [-0.002, 1.925, 15.369], [5.779, 3.852, 15.37], [1.925, 7.706, 15.37], [5.778, 7.706, 15.37], [1.925, 3.852, 15.37], [3.853, 7.704, 17.474], [3.854, 3.85, 17.474], [0.0, 7.704, 17.473], [-0.001, 3.851, 17.473], [5.778, 1.926, 17.424], [5.778, 5.78, 17.424], [1.924, 1.926, 17.424], [1.924, 5.779, 17.424], [3.853, 1.926, 19.488], [3.853, 5.779, 19.488], [-0.0, 1.926, 19.488], [-0.0, 5.779, 19.488], [5.78, 7.707, 19.49], [5.78, 3.853, 19.489], [1.926, 7.707, 19.49], [1.926, 3.853, 19.49], [3.854, 7.704, 21.505], [3.854, 3.851, 21.505], [0.0, 7.705, 21.505], [0.001, 3.85, 21.505], [5.779, 1.926, 21.554], [5.779, 5.78, 21.554], [1.926, 1.926, 21.554], [1.925, 5.78, 21.554]]}, "structure_relaxed_in_r2scan": {"lattice_angstrom": [[7.707, 0.0, 0.0], [0.0, 7.707, 0.0], [1.923, -1.927, 37.591]], "species": ["Pd", "Pd", "Pd", "Pd", "Pd", "Pd", "Pd", "Pd", "Sc", "Sc", "Sc", "Sc", "Pd", "Pd", "Pd", "Pd", "P", "P", "P", "P", "Ga", "Ga", "Ga", "Ga", "P", "P", "P", "P", "Ga", "Ga", "Ga", "Ga", "P", "P", "P", "P", "Ga", "Ga", "Ga", "Ga", "P", "P", "P", "P", "Ga", "Ga", "Ga", "Ga", "P", "P", "P", "P", "Ga", "Ga", "Ga", "Ga", "P", "P", "P", "P", "Ga", "Ga", "Ga", "Ga", "P", "P", "P", "P", "Ga", "Ga", "Ga", "Ga", "P", "P", "P", "P", "Ga", "Ga", "Ga", "Ga", "P", "P", "P", "P", "Pd", "Pd", "Pd", "Pd", "Sc", "Sc", "Sc", "Sc", "Pd", "Pd", "Pd", "Pd", "Pd", "Pd", "Pd", "Pd", "Sc", "Sc", "Sc", "Sc", "Pd", "Pd", "Pd", "Pd", "Pd", "Pd", "Pd", "Pd", "Pd", "Pd", "Pd", "Pd", "Sc", "Sc", "Sc", "Sc", "Pd", "Pd", "Pd", "Pd"], "cartesian_positions_angstrom": [[5.782, 7.706, -14.005], [1.928, 3.852, -14.006], [1.928, 7.706, -14.005], [5.782, 3.852, -14.006], [3.854, 1.926, -13.983], [0.001, 1.926, -13.983], [3.854, 5.779, -13.983], [0.001, 5.779, -13.983], [1.928, 1.926, -12.151], [5.781, 5.779, -12.151], [5.781, 1.926, -12.151], [1.928, 5.779, -12.151], [3.854, 7.706, -11.826], [3.855, 3.852, -11.826], [0.001, 3.852, -11.826], [0.001, 7.706, -11.826], [3.854, 5.78, -10.264], [-0.0, 1.926, -10.264], [-0.0, 5.78, -10.264], [3.854, 1.926, -10.264], [1.927, 5.78, -8.862], [1.927, 1.927, -8.862], [5.78, 1.927, -8.862], [5.78, 5.78, -8.862], [5.78, 3.854, -7.503], [1.927, 3.854, -7.503], [1.927, 7.707, -7.504], [5.78, -0.0, -7.503], [3.853, 3.853, -6.139], [3.853, -0.0, -6.139], [-0.0, 3.853, -6.139], [-0.0, -0.0, -6.139], [3.854, 5.781, -4.769], [3.854, 1.927, -4.769], [0.0, 5.781, -4.769], [0.0, 1.927, -4.769], [5.781, 1.927, -3.406], [5.781, 5.781, -3.406], [1.927, 1.927, -3.406], [1.927, 5.781, -3.406], [5.781, 3.854, -2.044], [5.781, 0.0, -2.044], [1.927, 3.854, -2.044], [1.927, 0.0, -2.044], [0.0, 0.0, -0.681], [0.0, 3.854, -0.681], [3.854, 0.0, -0.681], [3.854, 3.854, -0.681], [0.0, 1.927, 0.681], [0.0, 5.781, 0.681], [3.854, 1.927, 0.681], [3.854, 5.781, 0.681], [1.927, 5.781, 2.044], [1.927, 1.927, 2.044], [5.781, 5.781, 2.044], [5.781, 1.927, 2.044], [1.927, 0.0, 3.406], [1.927, 3.854, 3.406], [5.781, 0.0, 3.406], [5.781, 3.854, 3.406], [3.854, 3.854, 4.769], [3.854, 0.0, 4.769], [7.708, 3.854, 4.769], [7.708, 0.0, 4.769], [3.853, 5.781, 6.135], [3.853, 1.926, 6.136], [7.708, 5.781, 6.135], [7.707, 1.926, 6.135], [1.926, 1.927, 7.506], [1.926, 5.78, 7.505], [5.78, 5.78, 7.504], [5.78, 1.927, 7.506], [1.926, 3.853, 8.87], [5.779, 3.854, 8.869], [1.926, 7.707, 8.868], [5.779, 7.706, 8.868], [-0.002, 7.707, 10.228], [-0.002, 3.853, 10.228], [3.852, 3.853, 10.228], [3.852, 7.707, 10.228], [3.851, 5.78, 11.63], [-0.002, 1.926, 11.63], [-0.003, 5.78, 11.63], [3.851, 1.926, 11.63], [5.778, 5.779, 13.192], [1.924, 5.78, 13.192], [5.778, 1.926, 13.192], [1.924, 1.926, 13.192], [7.704, 7.706, 13.518], [-0.003, 3.853, 13.518], [3.851, 7.706, 13.518], [3.851, 3.853, 13.518], [3.851, 5.78, 15.351], [-0.003, 5.78, 15.351], [3.851, 1.926, 15.351], [-0.003, 1.926, 15.351], [5.778, 3.853, 15.373], [1.924, 7.707, 15.373], [5.778, 7.706, 15.373], [1.924, 3.853, 15.373], [3.851, 7.707, 17.496], [3.851, 3.853, 17.496], [-0.003, 7.707, 17.496], [-0.003, 3.853, 17.496], [5.778, 1.926, 17.41], [5.778, 5.78, 17.41], [1.924, 1.926, 17.41], [1.924, 5.78, 17.41], [3.851, 1.926, 19.48], [3.851, 5.78, 19.48], [-0.003, 1.926, 19.48], [-0.003, 5.78, 19.48], [5.778, 7.707, 19.481], [5.778, 3.853, 19.481], [1.924, 7.707, 19.481], [1.924, 3.853, 19.481], [3.851, 7.707, 21.465], [3.851, 3.853, 21.465], [-0.003, 7.707, 21.465], [-0.003, 3.853, 21.465], [5.778, 1.926, 21.551], [5.778, 5.78, 21.551], [1.924, 1.926, 21.551], [1.924, 5.78, 21.551]]}}, {"contact_face": "(110)", "contact_strains_percent": [2.9, -3.0], "area_angstrom2": 89.1, "formula": "Ga48P54Pd51Sc23", "electron_barrier_eV": 0.69, "hole_barrier_eV": 1.55, "interface_energy_J_per_m2": 0.58, "rough_electron_barriers_at_the_semiconductors_upper_and_lower_faces_from_the_field_in_its_middle_eV": [0.8, 0.57], "depth_of_the_deepest_atom_whose_bonding_differs_from_the_bulks_angstrom": 4.0, "k_mesh": [4, 2, 1], "largest_force_eV_per_angstrom": 0.089, "relaxation_settled": true, "thickest_mixed_layer_angstrom": 0.9, "contact_atoms": 74, "contact_atoms_over_3.6_angstrom_from_the_semiconductors": 40, "structure_from_the_learned_potential": {"lattice_angstrom": [[7.707, 0.0, 0.0], [0.0, 11.561, 0.0], [3.843, 3.038, 35.879]], "species": ["Sc", "Sc", "Sc", "Sc", "Pd", "Pd", "Pd", "Pd", "Pd", "Pd", "Pd", "Pd", "Pd", "Pd", "Pd", "Pd", "Sc", "Sc", "Sc", "Sc", "Pd", "Pd", "Pd", "Pd", "P", "P", "P", "P", "P", "P", "Sc", "Sc", "Ga", "Ga", "Ga", "Ga", "Ga", "Ga", "P", "P", "P", "P", "P", "P", "Ga", "Ga", "Ga", "Ga", "Ga", "Ga", "P", "P", "P", "P", "P", "P", "Ga", "Ga", "Ga", "Ga", "Ga", "Ga", "P", "P", "P", "P", "P", "P", "Ga", "Ga", "Ga", "Ga", "Ga", "Ga", "P", "P", "P", "P", "P", "P", "Ga", "Ga", "Ga", "Ga", "Ga", "Ga", "P", "P", "P", "P", "P", "P", "Ga", "Ga", "Ga", "Ga", "Ga", "Ga", "P", "P", "P", "P", "P", "P", "Ga", "Ga", "Ga", "Ga", "Ga", "Ga", "P", "P", "P", "P", "P", "P", "Ga", "Ga", "Ga", "Ga", "Ga", "Ga", "P", "P", "P", "P", "P", "P", "Sc", "Pd", "Sc", "Pd", "Pd", "Sc", "Sc", "Sc", "Pd", "Pd", "Pd", "Pd", "Pd", "Pd", "Pd", "Pd", "Pd", "Pd", "Pd", "Sc", "Pd", "Sc", "Sc", "Sc", "Pd", "Pd", "Pd", "Pd", "Pd", "Pd", "Pd", "Pd", "Sc", "Sc", "Sc", "Sc", "Pd", "Pd", "Pd", "Pd", "Pd", "Pd", "Pd", "Pd", "Pd", "Pd", "Pd", "Pd"], "cartesian_positions_angstrom": [[5.789, 2.621, -14.497], [1.935, 2.62, -14.502], [1.936, 8.448, -14.502], [5.79, 8.45, -14.478], [5.789, 5.533, -14.538], [1.936, 5.531, -14.536], [5.788, 11.304, -14.303], [1.934, 11.306, -14.305], [3.859, 4.042, -13.106], [0.007, 4.042, -13.106], [3.861, 6.994, -13.104], [0.012, 6.994, -13.104], [3.859, 1.219, -12.913], [0.007, 1.219, -12.913], [3.857, 9.846, -12.888], [0.01, 9.846, -12.888], [1.933, 5.44, -11.928], [5.787, 5.441, -11.932], [5.785, 11.362, -11.521], [1.931, 11.364, -11.515], [1.933, 2.81, -11.479], [5.786, 2.81, -11.479], [5.792, 8.251, -11.357], [1.938, 8.25, -11.354], [0.003, 1.67, -10.417], [3.857, 1.67, -10.417], [0.007, 6.726, -10.615], [-0.001, 9.786, -10.385], [3.852, 9.786, -10.386], [3.861, 6.726, -10.615], [0.003, 4.175, -9.625], [3.858, 4.175, -9.625], [5.79, 6.281, -9.183], [1.936, 6.281, -9.182], [5.786, 1.781, -8.87], [1.933, 1.782, -8.869], [5.78, 9.67, -8.888], [1.927, 9.669, -8.887], [1.929, 3.835, -7.603], [5.782, 3.834, -7.603], [5.779, 11.526, -7.44], [1.925, 11.526, -7.44], [5.779, 7.801, -7.454], [1.926, 7.801, -7.454], [3.853, -0.004, -6.099], [3.855, 3.845, -6.123], [3.852, 7.72, -6.114], [-0.001, -0.004, -6.099], [0.001, 3.845, -6.123], [-0.002, 7.72, -6.114], [3.854, 1.927, -4.769], [3.854, 5.781, -4.769], [3.854, 9.634, -4.769], [0.0, 1.927, -4.769], [0.0, 5.781, -4.769], [0.0, 9.634, -4.769], [5.781, 9.634, -3.406], [5.781, 1.927, -3.406], [5.781, 5.781, -3.406], [1.927, 9.634, -3.406], [1.927, 1.927, -3.406], [1.927, 5.781, -3.406], [5.781, 0.0, -2.044], [5.781, 3.854, -2.044], [5.781, 7.708, -2.044], [1.927, 0.0, -2.044], [1.927, 3.854, -2.044], [1.927, 7.708, -2.044], [0.0, 7.708, -0.681], [0.0, 0.0, -0.681], [0.0, 3.854, -0.681], [3.854, 7.708, -0.681], [3.854, 0.0, -0.681], [3.854, 3.854, -0.681], [0.0, 9.634, 0.681], [0.0, 1.927, 0.681], [0.0, 5.781, 0.681], [3.854, 9.634, 0.681], [3.854, 1.927, 0.681], [3.854, 5.781, 0.681], [1.927, 5.781, 2.044], [1.927, 9.634, 2.044], [1.927, 1.927, 2.044], [5.781, 5.781, 2.044], [5.781, 9.634, 2.044], [5.781, 1.927, 2.044], [1.927, 7.708, 3.406], [1.927, 0.0, 3.406], [1.927, 3.854, 3.406], [5.781, 7.708, 3.406], [5.781, 0.0, 3.406], [5.781, 3.854, 3.406], [3.854, 3.854, 4.769], [3.854, 7.708, 4.769], [3.854, 0.0, 4.769], [7.708, 3.854, 4.769], [7.708, 7.708, 4.769], [7.708, 0.0, 4.769], [3.86, 5.78, 6.149], [3.848, 9.628, 6.129], [3.849, 1.93, 6.132], [7.698, 5.78, 6.149], [7.711, 9.628, 6.129], [7.71, 1.931, 6.132], [5.78, 9.595, 7.463], [5.78, 1.969, 7.472], [1.927, 9.625, 7.486], [1.926, 1.94, 7.493], [1.926, 5.775, 7.493], [5.78, 5.771, 7.526], [5.782, 11.556, 8.766], [1.928, 11.556, 8.845], [1.925, 7.712, 8.865], [1.926, 3.851, 8.871], [5.779, 7.717, 8.894], [5.779, 3.84, 8.909], [3.926, 11.558, 10.143], [7.64, 11.556, 10.143], [3.84, 7.721, 10.243], [0.012, 7.719, 10.244], [0.02, 3.849, 10.258], [3.833, 3.85, 10.26], [0.009, 1.816, 11.674], [3.846, 1.815, 11.676], [7.703, 5.791, 11.686], [3.859, 5.794, 11.687], [7.704, 9.724, 11.692], [3.862, 9.728, 11.692], [1.925, 11.51, 12.41], [5.778, 11.394, 12.896], [1.93, 8.336, 12.938], [5.78, 5.675, 12.966], [1.926, 5.687, 12.979], [1.927, 3.068, 13.013], [5.781, 8.501, 13.074], [5.781, 2.87, 13.102], [0.112, 1.354, 14.228], [3.739, 1.354, 14.232], [0.145, 10.015, 14.23], [3.704, 10.014, 14.234], [7.704, 7.1, 14.409], [3.855, 7.1, 14.409], [7.696, 4.277, 14.458], [3.861, 4.277, 14.458], [5.779, 8.612, 15.717], [5.779, 2.759, 15.759], [1.925, 2.792, 15.775], [5.78, 11.472, 15.697], [1.925, 8.562, 15.753], [1.926, 11.483, 15.881], [5.781, 5.676, 15.908], [1.926, 5.675, 15.921], [7.688, 10.037, 17.125], [7.697, 4.195, 17.254], [3.868, 10.037, 17.126], [3.858, 4.196, 17.254], [7.687, 1.347, 17.167], [7.69, 7.136, 17.196], [3.867, 1.348, 17.168], [3.864, 7.136, 17.196], [5.78, 8.591, 18.578], [5.779, 2.774, 18.667], [1.926, 8.588, 18.555], [1.925, 2.775, 18.642], [5.778, 11.488, 18.589], [5.778, 5.657, 18.638], [1.924, 11.488, 18.602], [1.924, 5.659, 18.633], [7.706, 7.121, 19.985], [7.707, 1.354, 20.091], [3.848, 7.121, 19.985], [3.846, 1.354, 20.091], [7.705, 10.037, 19.977], [7.707, 4.209, 20.107], [3.848, 10.037, 19.977], [3.845, 4.209, 20.107]]}, "structure_relaxed_in_r2scan": {"lattice_angstrom": [[7.707, 0.0, 0.0], [0.0, 11.561, 0.0], [3.849, 3.063, 35.818]], "species": ["Sc", "Sc", "Sc", "Sc", "Pd", "Pd", "Pd", "Pd", "Pd", "Pd", "Pd", "Pd", "Pd", "Pd", "Pd", "Pd", "Sc", "Sc", "Sc", "Sc", "Pd", "Pd", "Pd", "Pd", "P", "P", "P", "P", "P", "P", "Sc", "Sc", "Ga", "Ga", "Ga", "Ga", "Ga", "Ga", "P", "P", "P", "P", "P", "P", "Ga", "Ga", "Ga", "Ga", "Ga", "Ga", "P", "P", "P", "P", "P", "P", "Ga", "Ga", "Ga", "Ga", "Ga", "Ga", "P", "P", "P", "P", "P", "P", "Ga", "Ga", "Ga", "Ga", "Ga", "Ga", "P", "P", "P", "P", "P", "P", "Ga", "Ga", "Ga", "Ga", "Ga", "Ga", "P", "P", "P", "P", "P", "P", "Ga", "Ga", "Ga", "Ga", "Ga", "Ga", "P", "P", "P", "P", "P", "P", "Ga", "Ga", "Ga", "Ga", "Ga", "Ga", "P", "P", "P", "P", "P", "P", "Ga", "Ga", "Ga", "Ga", "Ga", "Ga", "P", "P", "P", "P", "P", "P", "Sc", "Pd", "Sc", "Pd", "Pd", "Sc", "Sc", "Sc", "Pd", "Pd", "Pd", "Pd", "Pd", "Pd", "Pd", "Pd", "Pd", "Pd", "Pd", "Sc", "Pd", "Sc", "Sc", "Sc", "Pd", "Pd", "Pd", "Pd", "Pd", "Pd", "Pd", "Pd", "Sc", "Sc", "Sc", "Sc", "Pd", "Pd", "Pd", "Pd", "Pd", "Pd", "Pd", "Pd", "Pd", "Pd", "Pd", "Pd"], "cartesian_positions_angstrom": [[5.784, 2.616, -14.488], [1.93, 2.614, -14.487], [1.931, 8.432, -14.511], [5.784, 8.433, -14.497], [5.784, 5.511, -14.509], [1.93, 5.506, -14.507], [5.784, 11.286, -14.271], [1.93, 11.289, -14.271], [3.858, 4.033, -13.062], [0.003, 4.033, -13.062], [3.856, 6.983, -13.108], [0.005, 6.983, -13.108], [3.858, 1.223, -12.913], [0.001, 1.223, -12.913], [3.856, 9.815, -12.864], [0.006, 9.815, -12.864], [1.93, 5.455, -11.925], [5.784, 5.455, -11.926], [5.782, 11.366, -11.545], [1.929, 11.37, -11.545], [1.93, 2.8, -11.437], [5.783, 2.801, -11.44], [5.785, 8.234, -11.328], [1.931, 8.234, -11.329], [0.001, 1.61, -10.449], [3.856, 1.61, -10.449], [0.003, 6.784, -10.627], [0.001, 9.806, -10.398], [3.852, 9.806, -10.397], [3.857, 6.784, -10.627], [0.002, 4.182, -9.695], [3.856, 4.183, -9.696], [5.782, 6.219, -9.166], [1.928, 6.219, -9.165], [5.782, 1.833, -8.924], [1.928, 1.835, -8.924], [5.78, 9.686, -8.904], [1.926, 9.686, -8.903], [1.924, 3.852, -7.571], [5.778, 3.851, -7.571], [5.781, 11.566, -7.471], [1.927, 11.568, -7.471], [5.781, 7.799, -7.478], [1.927, 7.8, -7.478], [3.854, 0.006, -6.123], [3.852, 3.84, -6.142], [3.854, 7.716, -6.135], [0.0, 0.006, -6.123], [-0.002, 3.84, -6.141], [0.0, 7.716, -6.135], [3.854, 1.927, -4.769], [3.854, 5.781, -4.769], [3.854, 9.634, -4.769], [0.0, 1.927, -4.769], [0.0, 5.781, -4.769], [0.0, 9.634, -4.769], [5.781, 9.634, -3.406], [5.781, 1.927, -3.406], [5.781, 5.781, -3.406], [1.927, 9.634, -3.406], [1.927, 1.927, -3.406], [1.927, 5.781, -3.406], [5.781, 0.0, -2.044], [5.781, 3.854, -2.044], [5.781, 7.708, -2.044], [1.927, 0.0, -2.044], [1.927, 3.854, -2.044], [1.927, 7.708, -2.044], [0.0, 7.708, -0.681], [0.0, 0.0, -0.681], [0.0, 3.854, -0.681], [3.854, 7.708, -0.681], [3.854, 0.0, -0.681], [3.854, 3.854, -0.681], [0.0, 9.634, 0.681], [0.0, 1.927, 0.681], [0.0, 5.781, 0.681], [3.854, 9.634, 0.681], [3.854, 1.927, 0.681], [3.854, 5.781, 0.681], [1.927, 5.781, 2.044], [1.927, 9.634, 2.044], [1.927, 1.927, 2.044], [5.781, 5.781, 2.044], [5.781, 9.634, 2.044], [5.781, 1.927, 2.044], [1.927, 7.708, 3.406], [1.927, 0.0, 3.406], [1.927, 3.854, 3.406], [5.781, 7.708, 3.406], [5.781, 0.0, 3.406], [5.781, 3.854, 3.406], [3.854, 3.854, 4.769], [3.854, 7.708, 4.769], [3.854, 0.0, 4.769], [7.708, 3.854, 4.769], [7.708, 7.708, 4.769], [7.708, 0.0, 4.769], [3.862, 5.78, 6.14], [3.848, 9.632, 6.13], [3.848, 1.928, 6.133], [7.698, 5.78, 6.14], [7.713, 9.632, 6.129], [7.713, 1.928, 6.133], [5.78, 9.602, 7.481], [5.78, 1.961, 7.489], [1.926, 9.632, 7.508], [1.927, 1.928, 7.516], [1.926, 5.776, 7.503], [5.78, 5.771, 7.541], [5.78, 11.558, 8.797], [1.926, 11.554, 8.879], [1.926, 7.709, 8.86], [1.927, 3.852, 8.868], [5.78, 7.718, 8.892], [5.78, 3.837, 8.912], [3.923, 11.555, 10.195], [7.637, 11.554, 10.195], [3.837, 7.705, 10.255], [0.015, 7.703, 10.256], [0.024, 3.859, 10.278], [3.829, 3.861, 10.278], [0.017, 1.827, 11.695], [3.837, 1.828, 11.696], [7.703, 5.795, 11.667], [3.857, 5.798, 11.667], [7.704, 9.708, 11.709], [3.858, 9.71, 11.709], [1.927, 11.509, 12.489], [5.778, 11.42, 12.858], [1.927, 8.332, 13.003], [5.78, 5.673, 12.938], [1.926, 5.68, 12.946], [1.926, 3.073, 13.08], [5.78, 8.488, 13.07], [5.78, 2.884, 13.122], [0.078, 1.352, 14.231], [3.773, 1.353, 14.231], [0.094, 10.016, 14.218], [3.757, 10.016, 14.219], [7.696, 7.083, 14.391], [3.863, 7.082, 14.391], [7.687, 4.29, 14.446], [3.872, 4.29, 14.446], [5.779, 8.596, 15.703], [5.779, 2.773, 15.761], [1.925, 2.796, 15.755], [5.78, 11.477, 15.735], [1.926, 8.569, 15.708], [1.925, 11.482, 15.877], [5.779, 5.677, 15.923], [1.925, 5.672, 15.916], [7.698, 10.034, 17.1], [7.704, 4.193, 17.24], [3.86, 10.034, 17.101], [3.854, 4.193, 17.24], [7.7, 1.354, 17.149], [7.704, 7.149, 17.175], [3.858, 1.354, 17.149], [3.854, 7.149, 17.175], [5.779, 8.59, 18.548], [5.779, 2.778, 18.648], [1.925, 8.587, 18.537], [1.925, 2.782, 18.636], [5.779, 11.484, 18.553], [5.779, 5.665, 18.612], [1.925, 11.485, 18.576], [1.925, 5.666, 18.61], [7.706, 7.129, 19.964], [7.704, 1.36, 20.054], [3.852, 7.129, 19.964], [3.854, 1.36, 20.054], [7.704, 10.029, 19.94], [7.706, 4.216, 20.08], [3.854, 10.029, 19.94], [3.852, 4.217, 20.08]]}}, {"contact_face": "(110)", "contact_strains_percent": [2.9, -3.0], "area_angstrom2": 89.1, "formula": "Ga54P60Pd52Sc22", "electron_barrier_eV": 1.37, "hole_barrier_eV": 0.86, "interface_energy_J_per_m2": 0.67, "k_mesh": [6, 2, 1], "largest_force_eV_per_angstrom": 0.089, "relaxation_settled": true, "thickest_mixed_layer_angstrom": 3.6, "contact_atoms": 74, "contact_atoms_over_3.6_angstrom_from_the_semiconductors": 26, "structure_from_the_learned_potential": {"lattice_angstrom": [[3.854, 3.854, 0.0], [-11.561, 11.561, 0.0], [-0.19, -1.29, 39.077]], "species": ["Sc", "Sc", "Pd", "Sc", "Pd", "Pd", "Pd", "Sc", "P", "Pd", "Pd", "Pd", "Pd", "Pd", "Pd", "Pd", "P", "Sc", "Sc", "Sc", "Sc", "Pd", "Pd", "Pd", "P", "P", "P", "P", "Pd", "Pd", "Ga", "Ga", "Ga", "Ga", "Ga", "Ga", "P", "P", "P", "P", "P", "P", "Ga", "Ga", "Ga", "Ga", "Ga", "Ga", "P", "P", "P", "P", "P", "P", "Ga", "Ga", "Ga", "Ga", "Ga", "Ga", "P", "P", "P", "P", "P", "P", "Ga", "Ga", "Ga", "Ga", "Ga", "Ga", "P", "P", "P", "P", "P", "P", "Ga", "Ga", "Ga", "Ga", "Ga", "Ga", "P", "P", "P", "P", "P", "P", "Ga", "Ga", "Ga", "Ga", "Ga", "Ga", "P", "P", "P", "P", "P", "P", "Ga", "Ga", "Ga", "Ga", "Ga", "Ga", "P", "P", "P", "P", "P", "P", "Ga", "Ga", "Ga", "Ga", "Ga", "Ga", "P", "P", "P", "P", "P", "P", "Ga", "Ga", "Ga", "Ga", "Pd", "Ga", "Ga", "P", "P", "Pd", "Pd", "Sc", "Pd", "P", "Sc", "Sc", "Sc", "Pd", "Sc", "Pd", "P", "P", "P", "Pd", "Pd", "Pd", "Pd", "Pd", "Pd", "Sc", "Pd", "Pd", "Pd", "Pd", "Sc", "Sc", "Sc", "Sc", "Pd", "Pd", "Pd", "Pd", "Pd", "Pd", "Pd", "Pd", "Sc", "Sc", "Sc", "Sc", "Pd", "Pd", "Pd", "Pd", "Pd", "Pd", "Pd", "Pd", "Pd", "Pd", "Pd", "Pd"], "cartesian_positions_angstrom": [[2.696, 4.841, -17.418], [-0.141, 7.786, -17.116], [-7.997, 11.543, -17.335], [-3.009, 10.747, -16.966], [0.744, 2.866, -17.205], [-4.81, 8.731, -17.076], [-1.997, 5.88, -17.063], [-5.889, 13.278, -16.933], [-6.805, 9.697, -16.327], [-8.51, 13.793, -15.882], [-1.66, 3.48, -15.745], [-10.477, 11.931, -15.886], [-4.371, 6.368, -15.649], [-2.526, 8.379, -15.527], [0.509, 5.172, -15.678], [-7.879, 8.391, -14.676], [2.649, 4.248, -14.788], [-7.89, 11.399, -14.587], [-2.077, 5.895, -14.368], [0.37, 2.574, -14.397], [-4.985, 9.239, -14.312], [-0.083, 7.656, -14.184], [-6.334, 13.652, -14.089], [-5.952, 6.828, -13.407], [-2.149, 8.342, -13.137], [-1.745, 3.67, -13.048], [-5.771, 11.534, -13.054], [-9.702, 11.792, -12.806], [-9.023, 14.079, -13.012], [1.852, 5.165, -12.825], [-4.149, 7.619, -11.803], [-7.58, 7.642, -11.724], [-3.875, 3.864, -11.626], [-7.68, 11.576, -11.509], [0.191, 3.772, -11.542], [-0.026, 0.14, -11.408], [-3.842, 5.793, -10.299], [-3.907, 9.558, -10.331], [0.001, 5.781, -10.262], [-7.67, 9.563, -10.278], [-7.697, 13.525, -10.174], [0.002, 1.992, -10.04], [-1.961, 9.604, -8.953], [-1.949, 5.79, -8.881], [-5.763, 9.611, -8.891], [-9.576, 9.62, -8.866], [1.873, 5.827, -8.797], [-9.587, 13.489, -8.764], [-5.787, 7.672, -7.54], [-1.938, 7.716, -7.525], [-5.769, 11.539, -7.513], [-1.954, 3.894, -7.47], [-9.602, 11.534, -7.47], [1.927, 3.88, -7.459], [-7.696, 7.702, -6.147], [-7.675, 11.558, -6.123], [-0.03, 7.718, -6.127], [-3.869, 7.703, -6.153], [0.018, 0.003, -6.12], [-0.011, 3.858, -6.118], [-7.708, 9.634, -4.769], [-7.708, 13.488, -4.769], [-3.854, 5.781, -4.769], [-3.854, 9.634, -4.769], [0.0, 1.927, -4.769], [0.0, 5.781, -4.769], [-5.781, 5.781, -3.406], [-5.781, 9.634, -3.406], [1.927, 5.781, -3.406], [-1.927, 5.781, -3.406], [-9.634, 9.634, -3.406], [1.927, 1.927, -3.406], [-5.781, 7.708, -2.044], [-5.781, 11.561, -2.044], [-1.927, 3.854, -2.044], [-1.927, 7.708, -2.044], [-9.634, 11.561, -2.044], [1.927, 3.854, -2.044], [0.0, 7.708, -0.681], [-3.854, 7.708, -0.681], [0.0, 0.0, -0.681], [0.0, 3.854, -0.681], [-3.854, 11.561, -0.681], [-7.708, 11.561, -0.681], [-3.854, 5.781, 0.681], [-3.854, 9.634, 0.681], [0.0, 1.927, 0.681], [0.0, 5.781, 0.681], [-7.708, 9.634, 0.681], [-7.708, 13.488, 0.681], [1.927, 5.781, 2.044], [-1.927, 5.781, 2.044], [-9.634, 9.634, 2.044], [1.927, 1.927, 2.044], [-5.781, 5.781, 2.044], [-5.781, 9.634, 2.044], [-1.927, 3.854, 3.406], [-1.927, 7.708, 3.406], [-9.634, 11.561, 3.406], [1.927, 3.854, 3.406], [-5.781, 7.708, 3.406], [-5.781, 11.561, 3.406], [0.0, 0.0, 4.769], [0.0, 3.854, 4.769], [-3.854, 11.561, 4.769], [-7.708, 11.561, 4.769], [0.0, 7.708, 4.769], [-3.854, 7.708, 4.769], [0.028, 1.907, 6.142], [0.018, 5.803, 6.114], [-7.769, 9.65, 6.136], [-7.724, 13.486, 6.17], [-3.826, 5.774, 6.115], [-3.858, 9.618, 6.123], [-1.899, 9.577, 7.436], [-5.83, 9.695, 7.441], [-1.895, 5.82, 7.465], [1.945, 5.764, 7.466], [-9.632, 13.414, 7.576], [-9.672, 9.666, 7.588], [-5.806, 7.677, 8.686], [-1.756, 3.901, 8.765], [1.801, 3.835, 8.845], [-5.834, 11.559, 8.882], [-1.913, 7.704, 8.917], [-9.632, 11.546, 9.101], [-3.822, 11.126, 10.02], [-3.622, 3.841, 10.043], [-4.058, 7.88, 10.154], [-0.234, 0.365, 10.194], [-7.643, 11.711, 10.392], [-0.02, 3.767, 10.436], [-6.74, 9.635, 11.513], [-3.805, 5.81, 11.494], [0.643, 5.901, 11.619], [-5.17, 12.399, 11.728], [-4.277, 9.593, 11.893], [-1.869, 7.755, 11.957], [-0.747, 1.971, 12.05], [-7.986, 13.244, 12.166], [-9.911, 11.328, 12.129], [1.726, 3.377, 12.986], [-2.313, 4.422, 13.289], [-7.06, 11.306, 13.404], [-5.242, 7.193, 13.361], [-0.423, 6.317, 13.635], [-3.116, 8.96, 13.858], [-8.679, 9.456, 13.898], [0.191, 0.941, 14.046], [-4.132, 11.071, 14.295], [-7.317, 13.892, 14.525], [-1.789, 2.084, 14.799], [-4.752, 4.927, 14.892], [-2.877, 6.833, 14.905], [0.05, 4.004, 14.954], [-9.079, 11.73, 15.32], [-7.099, 9.594, 15.658], [-5.268, 7.395, 16.208], [-2.367, 4.495, 16.223], [0.582, 1.775, 16.329], [-5.901, 12.086, 16.276], [2.51, 3.673, 16.275], [-0.366, 6.393, 16.422], [-3.29, 9.293, 16.482], [-7.504, 7.842, 17.745], [-10.442, 10.777, 17.521], [-1.846, 2.152, 17.719], [-4.714, 4.995, 17.738], [-5.56, 9.758, 17.837], [-8.463, 12.782, 17.621], [0.072, 4.078, 17.759], [-2.787, 6.9, 17.747], [-8.062, 10.336, 18.795], [0.617, 1.6, 19.123], [-2.304, 4.552, 19.132], [-5.085, 7.33, 19.133], [-6.092, 12.215, 19.084], [2.506, 3.575, 19.002], [-0.379, 6.478, 19.174], [-3.198, 9.292, 19.261], [-5.645, 9.815, 20.598], [-8.528, 12.655, 20.417], [0.108, 4.054, 20.54], [-2.689, 6.972, 20.655], [-7.552, 7.849, 20.508], [-10.491, 10.758, 20.37], [-1.832, 2.157, 20.532], [-4.624, 5.035, 20.615]]}, "structure_relaxed_in_r2scan": {"lattice_angstrom": [[3.854, 3.854, 0.0], [-11.561, 11.561, 0.0], [-0.184, -1.32, 39.045]], "species": ["Sc", "Sc", "Pd", "Sc", "Pd", "Pd", "Pd", "Sc", "P", "Pd", "Pd", "Pd", "Pd", "Pd", "Pd", "Pd", "P", "Sc", "Sc", "Sc", "Sc", "Pd", "Pd", "Pd", "P", "P", "P", "P", "Pd", "Pd", "Ga", "Ga", "Ga", "Ga", "Ga", "Ga", "P", "P", "P", "P", "P", "P", "Ga", "Ga", "Ga", "Ga", "Ga", "Ga", "P", "P", "P", "P", "P", "P", "Ga", "Ga", "Ga", "Ga", "Ga", "Ga", "P", "P", "P", "P", "P", "P", "Ga", "Ga", "Ga", "Ga", "Ga", "Ga", "P", "P", "P", "P", "P", "P", "Ga", "Ga", "Ga", "Ga", "Ga", "Ga", "P", "P", "P", "P", "P", "P", "Ga", "Ga", "Ga", "Ga", "Ga", "Ga", "P", "P", "P", "P", "P", "P", "Ga", "Ga", "Ga", "Ga", "Ga", "Ga", "P", "P", "P", "P", "P", "P", "Ga", "Ga", "Ga", "Ga", "Ga", "Ga", "P", "P", "P", "P", "P", "P", "Ga", "Ga", "Ga", "Ga", "Pd", "Ga", "Ga", "P", "P", "Pd", "Pd", "Sc", "Pd", "P", "Sc", "Sc", "Sc", "Pd", "Sc", "Pd", "P", "P", "P", "Pd", "Pd", "Pd", "Pd", "Pd", "Pd", "Sc", "Pd", "Pd", "Pd", "Pd", "Sc", "Sc", "Sc", "Sc", "Pd", "Pd", "Pd", "Pd", "Pd", "Pd", "Pd", "Pd", "Sc", "Sc", "Sc", "Sc", "Pd", "Pd", "Pd", "Pd", "Pd", "Pd", "Pd", "Pd", "Pd", "Pd", "Pd", "Pd"], "cartesian_positions_angstrom": [[2.695, 4.851, -17.411], [-0.169, 7.814, -17.131], [-7.991, 11.568, -17.292], [-2.989, 10.74, -17.0], [0.723, 2.897, -17.203], [-4.839, 8.771, -17.074], [-2.011, 5.89, -17.106], [-5.944, 13.364, -16.981], [-6.843, 9.698, -16.311], [-8.54, 13.843, -15.891], [-1.699, 3.503, -15.772], [-10.484, 11.954, -15.889], [-4.385, 6.363, -15.673], [-2.534, 8.37, -15.559], [0.497, 5.205, -15.698], [-7.943, 8.374, -14.7], [2.659, 4.286, -14.774], [-7.883, 11.429, -14.579], [-2.023, 5.888, -14.457], [0.314, 2.64, -14.427], [-5.008, 9.231, -14.322], [-0.091, 7.749, -14.15], [-6.373, 13.666, -14.099], [-5.928, 6.83, -13.414], [-2.216, 8.274, -13.169], [-1.739, 3.734, -13.032], [-5.762, 11.525, -13.054], [-9.662, 11.791, -12.751], [-9.097, 14.094, -13.077], [1.812, 5.22, -12.826], [-4.18, 7.641, -11.764], [-7.558, 7.65, -11.727], [-3.86, 3.845, -11.617], [-7.67, 11.57, -11.478], [0.264, 3.694, -11.565], [-0.056, 0.084, -11.441], [-3.857, 5.783, -10.299], [-3.9, 9.572, -10.306], [0.017, 5.742, -10.289], [-7.661, 9.559, -10.266], [-7.668, 13.507, -10.145], [0.003, 1.942, -10.048], [-1.961, 9.593, -8.939], [-1.942, 5.772, -8.903], [-5.756, 9.613, -8.874], [-9.566, 9.619, -8.848], [1.876, 5.815, -8.806], [-9.584, 13.472, -8.77], [-5.781, 7.668, -7.532], [-1.929, 7.698, -7.528], [-5.764, 11.538, -7.498], [-1.946, 3.884, -7.48], [-9.598, 11.533, -7.46], [1.925, 3.87, -7.464], [-7.69, 7.7, -6.141], [-7.676, 11.559, -6.118], [-0.022, 7.714, -6.131], [-3.862, 7.7, -6.152], [0.013, 0.0, -6.123], [-0.008, 3.854, -6.122], [-7.708, 9.634, -4.769], [-7.708, 13.488, -4.769], [-3.854, 5.781, -4.769], [-3.854, 9.634, -4.769], [0.0, 1.927, -4.769], [0.0, 5.781, -4.769], [-5.781, 5.781, -3.406], [-5.781, 9.634, -3.406], [1.927, 5.781, -3.406], [-1.927, 5.781, -3.406], [-9.634, 9.634, -3.406], [1.927, 1.927, -3.406], [-5.781, 7.708, -2.044], [-5.781, 11.561, -2.044], [-1.927, 3.854, -2.044], [-1.927, 7.708, -2.044], [-9.634, 11.561, -2.044], [1.927, 3.854, -2.044], [0.0, 7.708, -0.681], [-3.854, 7.708, -0.681], [0.0, 0.0, -0.681], [0.0, 3.854, -0.681], [-3.854, 11.561, -0.681], [-7.708, 11.561, -0.681], [-3.854, 5.781, 0.681], [-3.854, 9.634, 0.681], [0.0, 1.927, 0.681], [0.0, 5.781, 0.681], [-7.708, 9.634, 0.681], [-7.708, 13.488, 0.681], [1.927, 5.781, 2.044], [-1.927, 5.781, 2.044], [-9.634, 9.634, 2.044], [1.927, 1.927, 2.044], [-5.781, 5.781, 2.044], [-5.781, 9.634, 2.044], [-1.927, 3.854, 3.406], [-1.927, 7.708, 3.406], [-9.634, 11.561, 3.406], [1.927, 3.854, 3.406], [-5.781, 7.708, 3.406], [-5.781, 11.561, 3.406], [0.0, 0.0, 4.769], [0.0, 3.854, 4.769], [-3.854, 11.561, 4.769], [-7.708, 11.561, 4.769], [0.0, 7.708, 4.769], [-3.854, 7.708, 4.769], [0.028, 1.907, 6.144], [0.01, 5.801, 6.112], [-7.776, 9.647, 6.134], [-7.717, 13.482, 6.176], [-3.829, 5.776, 6.114], [-3.862, 9.622, 6.119], [-1.907, 9.587, 7.441], [-5.835, 9.684, 7.438], [-1.903, 5.815, 7.474], [1.934, 5.764, 7.464], [-9.627, 13.407, 7.588], [-9.669, 9.67, 7.612], [-5.802, 7.686, 8.702], [-1.769, 3.891, 8.768], [1.795, 3.838, 8.843], [-5.794, 11.536, 8.871], [-1.918, 7.711, 8.908], [-9.627, 11.545, 9.124], [-3.808, 11.161, 10.052], [-3.651, 3.842, 10.034], [-4.034, 7.898, 10.15], [-0.247, 0.412, 10.19], [-7.586, 11.746, 10.403], [-0.031, 3.762, 10.431], [-6.751, 9.636, 11.499], [-3.813, 5.808, 11.498], [0.615, 5.901, 11.607], [-5.192, 12.417, 11.734], [-4.283, 9.592, 11.917], [-1.866, 7.736, 11.999], [-0.782, 1.971, 12.067], [-8.058, 13.193, 12.218], [-9.921, 11.276, 12.103], [1.717, 3.331, 13.009], [-2.329, 4.438, 13.34], [-7.037, 11.308, 13.422], [-5.228, 7.205, 13.371], [-0.416, 6.307, 13.638], [-3.11, 8.99, 13.871], [-8.67, 9.491, 13.88], [0.182, 0.915, 14.004], [-4.073, 11.109, 14.29], [-7.291, 13.897, 14.53], [-1.767, 2.076, 14.804], [-4.757, 4.936, 14.886], [-2.87, 6.865, 14.895], [0.068, 4.008, 14.968], [-9.074, 11.776, 15.277], [-7.137, 9.628, 15.675], [-5.267, 7.421, 16.203], [-2.372, 4.502, 16.199], [0.59, 1.756, 16.31], [-5.883, 12.126, 16.277], [2.505, 3.658, 16.306], [-0.378, 6.397, 16.401], [-3.284, 9.296, 16.492], [-7.496, 7.868, 17.729], [-10.426, 10.774, 17.511], [-1.842, 2.153, 17.685], [-4.716, 5.0, 17.708], [-5.561, 9.798, 17.815], [-8.452, 12.759, 17.612], [0.091, 4.068, 17.748], [-2.794, 6.903, 17.726], [-8.049, 10.331, 18.848], [0.593, 1.619, 19.085], [-2.303, 4.54, 19.087], [-5.097, 7.359, 19.103], [-6.09, 12.228, 19.064], [2.526, 3.561, 19.001], [-0.382, 6.472, 19.155], [-3.209, 9.313, 19.242], [-5.661, 9.812, 20.575], [-8.504, 12.647, 20.415], [0.114, 4.048, 20.51], [-2.716, 6.971, 20.616], [-7.571, 7.854, 20.477], [-10.467, 10.77, 20.357], [-1.837, 2.144, 20.496], [-4.641, 5.037, 20.567]]}}], "notes_on_the_results": {"notes": ["in cells 1, 2 and 3 the two interfaces together are rich in the semiconductor's anions, as the search could choose among a face's endings and add atoms; a real contact with fewer to draw on could have another barrier", "in 1 of its 3 cells the two crystals have mixed, so the interface isn't abrupt: the barrier there is that of the mixed layer found, and not of the contact's own crystal and face, and the interface energy includes the heat of that reaction, as far as this thin cell and short search let it go", "the search could add or remove atoms at the chemical potentials given, as if from a reservoir, and the interface energy includes what that gained; had the two crystals been their only source, with pure elements left over, the same cells would give 1.55 J/m², or less if those elements reacted in turn"]}, "run_times": ["structure search with the learned potential PET-MAD, 4 runs (124 to 188 atoms): 841 to 1,158 s each on 16 vCPUs (AMD EPYC).", "r²SCAN relaxation in our DFT code, 3 runs (124 to 188 atoms): 173 to 800 s each on 16 vCPUs (AMD EPYC).", "r²SCAN single point in our DFT code (124 atoms): 730 s on 16 vCPUs (AMD EPYC).", "r²SCAN single point in our DFT code (176 atoms): 193 s on 16 vCPUs (AMD EPYC).", "r²SCAN single point in our DFT code (188 atoms): 340 s on 60 vCPUs (Intel Xeon)."]}